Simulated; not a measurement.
{"formula": "Rb3AuSe2", "space_group": "R-3c", "property": "refractive index and optical absorption", "method": {"name": "r²SCAN+rVV10 by independent particles, moved to HSE06's gap, without excitons, local fields, phonons or spin–orbit coupling", "program": "dft", "known_error": "In our tests on 54 crystals with direct gaps over 1.2 eV, it missed the refractive index measured below the gap by 3% on average, while Abbe numbers were about a quarter too high, and absorption near the edge was often only half the measured."}, "notes": ["If p, d or f levels of Au form a band edge, spin–orbit coupling mixes them, which can brighten a weak or forbidden transition, though not one that parity forbids.", "The onsets share the error of HSE06's gap. In our tests on 150 semiconductors to which it gave 1 to 4 eV, HSE06 missed the measured gap by 0.3 eV on average, and was up to about 1 eV too narrow in ionic ones.", "The remaining notes are on the crystal's structure and ground state.", "The gap in r²SCAN+rVV10 is typically 20 to 30% too narrow, by our tests.", "With spin–orbit coupling a gap in r²SCAN+rVV10 is usually too narrow, so it needn't be nearer the real one than the gap without."], "caution": "Some of these results are doubtful; see the notes after them.", "structure": {"cell": {"a": 9.268, "c": 18.462}, "sites": [["Rb", "18e", 0.2901, 0, 0.25], ["Au", "6b", 0, 0, 0], ["Se", "12c", 0, 0, 0.1317]], "relaxed_in": "r²SCAN+rVV10", "starting_structure": "a calculated one, made by putting other elements into a structure from the Materials Project or the Crystallography Open Database and relaxing it with the learned potential PET-OMat"}, "values": {"refractive_index_at_long_wavelengths": 1.95, "electronic_permittivity": 3.82, "refractive_index_at_589_nm": 2.05, "refractive_index_at_589_nm_by_polarisation": {"across c": 1.91, "along c": 2.31}, "birefringence_at_long_wavelengths": 0.329, "birefringence_at_589_nm": 0.402, "abbe_number": 13, "onset_of_direct_absorption_at_1_per_μm_eV": 3.61, "onset_above_band_gap_eV": 0.63, "onset_of_direct_absorption_at_10_per_μm_eV": 4.0, "direct_absorption_at_589_nm_per_μm": 0, "efficiency_of_an_ideal_solar_cell_0.5_μm_thick_by_direct_absorption_percent": 1.2}, "ground_state": {"method": "r²SCAN+rVV10", "program": "dft", "energy_above_hull_meV_per_atom": 0, "magnetic_order": "none"}, "notes_on_the_results": {"notes": ["Every transition is moved up by 0.62 eV, which makes the least direct gap 2.98 eV, as in HSE06. That is also its band gap.", "The transition across r²SCAN+rVV10's least direct gap, at Γ, is forbidden or nearly so: its Kane energy 2|p|²/m is under 0.01 eV. The first transition at that point whose mean Kane energy is 1 eV or more lies 0.86 eV higher.", "Direct absorption that is under 1 per μm, but can still matter in a thick piece, begins at the least direct gap of 2.98 eV.", "The polarisations' onsets lie close together: their spread, from where one reaches 1 per μm to where all do, is 0.01 eV.", "Up to 10 eV, the mean ε₂, smoothed by 0.1 eV, has 5 peaks, of which the lowest in energy and the most prominent are 6.4 at 4.4 eV, 5.2 at 5.1 eV, 4.9 at 5.6 eV and 5.5 at 6.4 eV.", "Sunlight (AM1.5G) offers 2.0 mA/cm² above the band gap of 2.98 eV, of which a film 500 nm thick on a mirror, with no reflection at its front, absorbs 0.5. With only the radiative loss of a perfect absorber with that gap, a film's efficiency would be 1.2%.", "Spin–orbit coupling, which is left out, narrows the least direct gap by 0.14 eV, and may move the onsets by as much."]}, "run_times": {"this_property": ["HSE06 single point with band energies (12 atoms, 3×3×3 k-mesh, bands at 3 k-points): 25 s on 16 vCPUs (Intel Xeon).", "r²SCAN+rVV10 single point with independent-particle optics (12 atoms, 50 k-points, 155 bands, k·p interpolation between the k-points): 2.3 min on 4 vCPUs (Intel Xeon).", "r²SCAN+rVV10 single point with independent-particle optics (12 atoms, 50 k-points, 1 k-point for the optics, 26 empty bands): 65 s on 4 vCPUs (Intel Xeon).", "Together these used 20 vCPU-minutes."]}}